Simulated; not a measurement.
{"formula": "Rb2CrF6", "space_group": "Fm-3m", "property": "electronic permittivity and Born charges", "method": {"name": "HSE06 perturbation theory, with the ions held, on the structure from r²SCAN+U (U = 1 eV on Cr), in its magnetic order and averaged over that order's domains", "program": "dft", "known_error": "In our tests of HSE06 on 15 magnetic insulators, beside four in which it gave no value or didn't finish, the electronic permittivity was typically 6% from the measured one, and no crystal's mean error was much over 10%, except in two compounds of Eu, whose values were 20 and 51% too high."}, "notes": ["The indices and the reflectance, at normal incidence, hold well below the gap and above the vibrations, and the polarisability is by Clausius and Mossotti's relation.", "Tensors have x along a and y in the plane of a and b, and a Born tensor is that of the atom at its site's listed position, with a row for each direction of the field.", "The structure's stability wasn't tested in HSE06.", "The remaining notes are on the crystal's structure and ground state.", "A real form can lie above another if it is made at high pressure or temperature. DFT can also misrank two forms, as r²SCAN puts rutile above anatase, and hcp Co above bcc.", "In our tests on five chlorides and bromides, the gap in r²SCAN with a U was up to 1.5 eV too narrow. We have tested no fluoride, whose gap may be several eV too narrow.", "r²SCAN+U can choose the wrong magnetic order, or give one to a crystal that really has none."], "caution": "Some of these results are doubtful; see the notes after them.", "values": {"electronic_permittivity": 2.11, "refractive_index": 1.45, "principal_refractive_indices": [1.452, 1.452, 1.452], "birefringence": 0.0, "reflectance_below_the_gap": 0.034, "electronic_polarisability_Å3_per_formula_unit": 9.86, "electronic_permittivity_tensor": [[2.11, 0, 0], [0, 2.11, 0], [0, 0, 2.11]], "born_charges_e": [{"site": "Rb", "mean": 1.23}, {"site": "Cr", "mean": 3.6}, {"site": "F", "mean": -1.01, "tensor": [[-1.61, 0, 0], [0, -0.71, 0], [0, 0, -0.71]]}]}, "structure": {"cell": {"a": 8.49}, "sites": [["Rb", "8c", 0.25, 0.25, 0.25], ["Cr", "4a", 0, 0, 0], ["F", "24e", 0.2153, 0, 0]], "relaxed_in": "r²SCAN+U (U = 1 eV on Cr)", "starting_structure": "a calculated one from the Materials Project"}, "ground_state": {"method": "r²SCAN+U", "program": "dft", "energy_above_hull_meV_per_atom": 8, "magnetic_order": "ferromagnetic", "kind_of_order_is_decided_in_this_method": false}, "notes_on_the_results": {"notes": ["Where the gap without exact exchange is narrow or closed, as it is here, HSE06's electronic permittivity can be far off.", "The remaining notes are on the crystal's structure and ground state.", "The crystal lies 8 meV per atom above another structure of this formula, one from OQMD in space group P-3m1.", "The magnetic order is undecided, since the lowest states are too close to rank with confidence."]}, "run_times": {"this_property": ["HSE06 single point (9 atoms, 4×4×4 k-mesh, spin-polarised): 45 s on 16 vCPUs (AMD EPYC).", "HSE06 DFPT permittivity and Born charges with their ground state (9 atoms, 4×4×4 k-mesh, further k-points of its own for the field's response, spin-polarised): 1.8 min on 32 vCPUs (AMD EPYC).", "Together these used 70 vCPU-minutes."]}}